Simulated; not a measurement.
{"formula": "BaGeSe2", "space_group": "Pmc2_1", "property": "relaxed structure and formation energy", "method": {"name": "r²SCAN+rVV10", "program": "dft", "known_error": "On compounds with a large volume per atom in our tests, it missed measured formation enthalpies by 0.06 eV per atom and volumes by 1.7% on average. Its competing phases and elements may have used any of our builds. Put on one zero, their energies agreed within 0.13 meV per atom in nine of ten, but about one magnetic run in fifty ended in another state."}, "notes": ["A learned potential took the relaxation's first steps, and DFT finished it. No distortion of lower symmetry was looked for, except any that an order of spins or orbitals brings, so the crystal may be unstable against one.", "The hull is built from a list of measured and predicted phases of these elements, in the same method. Most of those were relaxed by a learned potential and then loosely by DFT, which in a few left the potential's cell as it was.", "A label such as Se1 counts that element's sites, in the structure's order.", "The formation energy is relative to bcc Ba, diamond Ge and trigonal Se.", "Our list of phases has no other structure of this formula, so none was compared."], "caution": "Some of these results are doubtful; see the notes after them.", "structure": {"cell": {"a": 4.284, "b": 4.554, "c": 11.793}, "sites": [["Ba", "2a", 0, 0.2101, 0], ["Ge", "2b", 0.5, 0.3822, 0.2296], ["Se", "2a", 0, 0.277, 0.716], ["Se", "2b", 0.5, 0.2936, 0.43]], "relaxed_in": "r²SCAN+rVV10", "before_relaxation": {"source": "a calculated one from the Open Quantum Materials Database", "space_group": "Pmc2_1", "cell": {"a": 4.375, "b": 4.616, "c": 11.983}, "sites": [["Ba", "2a", 0, 0.1926, 0], ["Ge", "2b", 0.5, 0.3926, 0.2338], ["Se", "2a", 0, 0.2734, 0.7171], ["Se", "2b", 0.5, 0.3139, 0.4358]]}}, "values": {"formation_energy_eV_per_atom": -1.321, "energy_above_hull_meV_per_atom": 82, "cohesive_energy_eV_per_atom": 4.24, "band_gap_eV": 1.05, "gap_is_direct": false, "least_direct_gap_eV": 1.09, "density_g_per_cm3": 5.31, "volume_Å3_per_atom": 28.75, "magnetic_order": "none", "dimensions_of_bonding": 3, "is_polar": true, "nearest_neighbours_Å": {"Ge–Se": 2.4, "Ba–Se": 3.22}, "neighbours": {"Ba": "7 Se at 3.22 to 3.46 Å", "Ge": "3 Se (1 at 2.40 and 2 at 2.65 Å) [GeSe₃ trigonal pyramid]", "Se1": "2 Ge at 2.65 Å (108° apart) and 3 Ba (1 at 3.36, 1 at 3.38 and 1 at 3.46 Å)", "Se2": "1 Ge at 2.40 Å and 4 Ba (2 at 3.22 and 2 at 3.24 Å)"}, "shortest_distances_of_other_pairs_Å": {"Ba–Ge": 3.54}, "lowest_mixture_of_other_formulas": [{"formula": "Ba2GeSe4", "space_group": "P2_1/m", "share_of_atoms": 0.875, "formation_energy_eV_per_atom": -1.604, "structure_is_from": "the Materials Project"}, {"formula": "Ge", "share_of_atoms": 0.125}], "energy_above_that_mixture_meV_per_atom": 82}, "notes_on_the_results": {"notes": ["Through its 7 Se, Ba shares faces with 2 Ba, edges with 2 Ba and 2 Ge, and corners with 8 Ba and 6 Ge. Through its 3 Se, Ge shares edges with 2 Ba, and corners with 6 Ba and 2 Ge (Ge–Se–Ge 108°).", "No moments survive from a start with parallel spins.", "The band gap is indirect, from a point near k = (0.1, 0.5, 0) to the zone-boundary point k = (0, 0.5, 0). At their nearest, the two edges' k-points lie 0.15 Å⁻¹ apart. The least direct gap lies at a point near k = (0.04, 0.5, 0). Here k is in the reciprocal axes of the conventional cell.", "At its size, the gap in r²SCAN+rVV10 is typically 20 to 40% too narrow, by our tests, and can be under half the real one."]}, "run_times": {"relaxation_and_ground_state": ["The learned potential PET-MAD, first guess at the structure, which DFT may not use (8 atoms): 14 s on 4 vCPUs (AMD EPYC).", "r²SCAN+rVV10 single point, 2 runs (8 atoms): 16 s (168 k-points) and 24 s (36 k-points, spin-polarised) on 4 vCPUs (AMD EPYC).", "r²SCAN+rVV10 relaxation (8 atoms, 36 k-points, 6 steps): 25 s on 4 vCPUs (AMD EPYC).", "r²SCAN+rVV10 single point with band energies (8 atoms, 36 k-points, bands at 85 k-points): 13 s on 16 vCPUs (AMD EPYC).", "r²SCAN+rVV10 single point with band energies, 3 runs (8 atoms, 36 k-points): from 14 s (bands at 21 k-points) to 19 s (bands at 35 k-points) on 4 vCPUs (AMD EPYC), summing to 47 s.", "Together these used 12 vCPU-minutes."]}}